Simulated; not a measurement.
{"formula": "Ca3BiN", "space_group": "Pm-3m", "property": "point defect", "of": {"defect": "Te on Bi's site"}, "method": {"name": "r²SCAN supercell at one k-point, searched from several starting structures in PBEsol, corrected for its size, and set against HSE06's band edges", "program": "VASP 6.6.1, with our DFT code for the band edges and the permittivity, and pydefect 0.10.1 for the correction", "known_error": "Twenty donors' levels were 0.15 eV from measured ones on average, but the seven deeper than 0.1 eV were 0.4 off and the worst 1.4; formation energies were 0.5 eV off for Schottky and Frenkel pairs, nearly all in halides, and a like calculation of neutral oxygen vacancies was 0.8 eV off."}, "notes": ["Charges from +1 to −1 were calculated, in a supercell of 50 atoms whose images lie 10.9 Å apart. There, at one mean-value k-point, away from Γ, VASP relaxed nine defect structures with PBEsol, and then, with r²SCAN, the best at each charge that the defect held. A relaxation stops, often at its first step in the second functional, once it is predicted to gain under 4 meV more in the first or 8 meV in the second, and that gain is counted. One that runs out of steps may have up to 50 meV left. The size correction (after Kumagai and Oba) uses a static permittivity of 24.", "Only the nearest neighbours are listed, so longer bonds may be left out.", "The remaining notes are on the crystal's structure and ground state.", "The ground state's two gaps alone don't show whether spin–orbit coupling has inverted the bands.", "Without spin–orbit coupling, the gap in r²SCAN of a compound of Pb, Bi or Po can be far wider than the real one, as it is in PbTe and Bi₂Te₃.", "With spin–orbit coupling a gap in r²SCAN is usually too narrow, unless the bands are inverted, so it needn't be nearer the real one than the gap without."], "caution": "Some of these results are doubtful; see the notes after them.", "values": {"host_band_gap_eV": 1.05, "stable_charges": [1, 0], "transition_levels": [{"charges": "+1/0", "above_valence_band_eV": 1.04, "below_conduction_band_eV": 0.01, "kind": "shallow donor"}], "formation_energy_with_fermi_level_at_valence_band_top_eV": {"+1": -0.93, "0": 0.11}, "formation_energy_with_fermi_level_in_mid_gap_eV": -0.41, "growth_for_these_energies": {"favours_the_defect": "most", "chemical_potentials_from_elements_at_0_K_eV": {"Te": -3.9, "Bi": -3.4}, "in_equilibrium_with": ["elemental Ca", "solid Ca₂N from the Materials Project", "solid Ca₆N₂Te₃ from the Materials Project"]}}, "structure": {"cell": {"a": 4.885}, "sites": [["Ca", "3c", 0, 0.5, 0.5], ["Bi", "1a", 0, 0, 0], ["N", "1b", 0.5, 0.5, 0.5]], "relaxed_in": "r²SCAN", "starting_structure": "a measured one from the Crystallography Open Database"}, "ground_state": {"method": "r²SCAN", "program": "our DFT code", "energy_above_hull_meV_per_atom": 0, "magnetic_order": "none"}, "notes_on_the_results": {"notes": ["Aligned by the mean electrostatic potential, HSE06's valence-band top lies 0.25 eV below r²SCAN's, and its conduction-band bottom 0.10 eV above r²SCAN's, whose gap is 0.70 eV with the supercell's settings. These values leave out spin–orbit coupling, which narrows the ground state's gap by 0.34 eV. Unless it is said below, a deep level stays put while those edges move, so its depth changes by that edge's shift.", "The level (+1/0) is shallow: no deeper state of its electron was found by a search that began in PBEsol, and a hydrogen-like model with a calculated band mass of 0.32 free-electron masses binds it by under 0.01 eV.", "At a charge of +1, it has 12 Ca at 3.49 Å and 8 N at 4.21 Å, where Bi had 12 Ca at 3.45 Å and 8 N at 4.23 Å.", "At a charge of −1 the extra electrons spread widely from each of the search's usual starting structures that settled in PBEsol, whose conduction band lies too low. So three distorted starting structures were relaxed again at a k-point where that band lies 0.39 eV higher. None gave a settled structure with those electrons localised in the gap. A DX centre isn't ruled out.", "N₂ is taken as no richer than at 1000 K and 1 bar, and all else is at 0 K. With the Fermi level less than 0.93 eV above the valence-band top its energy is below zero, so it would form until it had pushed the Fermi level back."]}, "run_times": {"this_property": ["Our DFT code, HSE06 single point (5 atoms, 128 k-points): 8 s on 16 vCPUs (AMD EPYC).", "Our DFT code, r²SCAN single point with band energies (5 atoms, 256 k-points, bands at 4 k-points): 8 s on 4 vCPUs (Intel Xeon).", "Our DFT code, r²SCAN DFPT Γ-point phonons, permittivity and Born charges with their ground state (5 atoms, 500 k-points, 2,916-point k-mesh for the density and further k-points of its own for the field's response): 59 s on 4 vCPUs (AMD EPYC 9R45).", "pydefect, finite-size charge corrections, 8 runs: 2 to 3 s each on 4 vCPUs, summing to 17 s.", "Its runs, timed or not, include those on the perfect crystal, and any on an element, but not those behind its hull of competing phases."]}}